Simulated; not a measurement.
{"formula": "LiCrV2O7", "space_group": "C2", "property": "magnetic ground state among collinear orders", "method": {"name": "r²SCAN+U (U = 1 eV on Cr and 1 eV on V)", "program": "dft", "known_error": "On oxides and halides with a U in our tests, it told rightly whether a magnet has a net moment or is an antiferromagnet in 158 of 184, missed measured ordered moments by 0.3 μB on average, and gave an order to 10 of 11 that really have none. Its competing phases and elements may have used any of our builds. Put on one zero, their energies agreed within 0.13 meV per atom in nine of ten, but about one magnetic run in fifty ended in another state."}, "notes": ["The moments are spins alone, and a site's is that within a sphere whose radius is about 0.4 of its atom's shortest bond.", "In our tests on oxides, the gap in r²SCAN with a U missed measured ones by 0.5 eV on average, and was about as often too wide as too narrow."], "caution": "Some of these results are doubtful; see the notes after them.", "values": {"magnetic_order": "ferromagnetic", "kind_of_order_is_decided_in_this_method": false, "net_moment_μB_per_formula_unit": 3.0, "magnetisation_T": 0.27, "site_moments_μB": {"Cr": 2.35, "V": 0.07}, "list_of_orders": [{"order": "spins opposed in all of the Cr–Cr pairs at 4.80 Å and all at 5.31 Å", "energy_meV_per_magnetic_atom": -0.2}, {"order": "parallel spins", "energy_meV_per_magnetic_atom": 0}, {"order": "spins opposed in none of the Cr–Cr pairs at 4.80 Å and half at 5.31 Å", "energy_meV_per_magnetic_atom": 0.7}, {"order": "spins opposed in none of the Cr–Cr pairs at 4.80 Å and 3/4 at 5.31 Å", "energy_meV_per_magnetic_atom": 1.1}]}, "structure": {"cell": {"a": 6.917, "b": 8.048, "c": 4.798, "beta": 104.94}, "sites": [["Li", "2a", 0, 0, 0], ["Cr", "2a", 0, 0.3684, 0], ["V", "4c", 0.2089, 0.7234, 0.4111], ["O", "2b", 0, 0.8172, 0.5], ["O", "4c", 0.1094, 0.191, 0.275], ["O", "4c", 0.1383, 0.5378, 0.2674], ["O", "4c", 0.2382, 0.354, 0.8401]], "relaxed_in": "r²SCAN+U (U = 1 eV on Cr and 1 eV on V)", "starting_structure": "a calculated one from the Open Quantum Materials Database"}, "ground_state": {"method": "r²SCAN+U", "program": "dft", "energy_above_hull_meV_per_atom": 0}, "notes_on_the_results": {"notes": ["By their coarse meshes of k-points, the list's energies can be several meV off.", "The magnetic order is undecided, since the lowest states are too close to rank with confidence. One of them has opposed spins and no net moment, and the values are for another.", "No state is clearly lower than this one, of those found from eight collinear starts. The list's distances and energies, per Cr, are from rougher runs with fewer k-points, on the structure relaxed from parallel spins. With the full k-points, and relaxed only where that promised a gain, the best other state lies 0.2 meV per Cr lower. That is so slight that parallel spins are shown by convention. The gap depends on the order: in r²SCAN+U and on the same k-points, another state, with opposed spins and no net moment, has a gap that is 0.38 eV wider. The list leaves out further states, from +1.2 up."]}}